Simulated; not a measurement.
{"series": "Core levels of the products of the adsorption of the methylchlorosilanes on bare CoSi₂(111), ending in a Si–Co–Si trilayer", "what_changes": "the number of Cl", "about": "These values are gathered from the members' own records, and the series may have further members that aren't given here. A pair of members is compared in the methods that have both. The methods disagree on it if two put it in opposite orders, each by more than any stated margin, and it's otherwise too close to tell if one is within that margin. Signs are counted likewise. A percentage is null where the mean size is within the margin. Agreement between methods doesn't show that they're right.", "quantities": [{"quantity": "Si 2p3/2 binding energy from the Fermi level, in eV", "methods_and_checks": ["Plane-wave PAW DFT in VASP 6.6.1, as the difference of total energies with and without a core hole, corrected on a surface for the hole's periodic images. Each functional takes the same structure, which r²SCAN+rVV10 in our DFT code relaxed, mostly from a learned potential's proposal. Each element's binding energies are tied to one measured line, so the functionals' agreement on their size shows little, and it's their changes between members that test them. The runs have a frozen core, and on our test molecules r²SCAN's 2p shifts of Al, Si, P and S were on average 6 to 7% larger than all-electron PySCF's, by up to 0.6 eV, and some metals' were off by as large a share or more. A small shift whose initial- and final-state parts nearly cancel can be off by a larger one. A member with unlike atoms of an element gives the sort that its note names. Unless the quantity names an element, that atom can be of another element from one member to the next, as the one that binds comes first. Outside metals each face has its own zero, its vacuum level, so a change of binding energy between faces includes that of their potentials, and spectra wouldn't show it as it stands. Members can differ in their site and coverage, and their own records have the known errors."], "members": [{"member": "SiMe2Cl2", "note": "2p3/2 of Si in C2H6ClSi, bonded to 2 C and Cl, and to Co of the surface; its sort is unchecked against measurements", "r²SCAN": 99.93, "RPBE": 99.98, "PBEsol": 100.03}, {"member": "SiMeCl3", "note": "2p3/2 of Si in CH3Cl2Si, bonded to C and 2 Cl, and to Co of the surface; its sort is unchecked against measurements", "r²SCAN": 101.03, "RPBE": 101.01, "PBEsol": 101.05}, {"member": "SiCl4", "note": "2p3/2 of Si in Cl2Si, bonded to 2 Cl, and to Co of the surface; its sort is unchecked against measurements", "r²SCAN": 101.14, "RPBE": 101.09, "PBEsol": 101.16}], "agreement": {"margin": 0.1, "all methods": {"on_each_member's_sign": {"agree": 3, "disagree": 0}, "on_each_pair's_order": {"agree": 2, "disagree": 0, "too_close_to_tell": 1}}, "RPBE against r²SCAN": {"on_each_member's_sign": {"agree": 3, "disagree": 0}, "on_each_pair's_order": {"agree": 2, "disagree": 0, "too_close_to_tell": 1}, "mean_difference": -0.00667, "mean_absolute_difference_as_percent_of_the_mean_size": 0.0, "mean_absolute_difference_in_changes_between_members_as_percent_of_their_mean_size": 8.3}, "PBEsol against r²SCAN": {"on_each_member's_sign": {"agree": 3, "disagree": 0}, "on_each_pair's_order": {"agree": 3, "disagree": 0}, "mean_difference": 0.0467, "mean_absolute_difference_as_percent_of_the_mean_size": 0.0, "mean_absolute_difference_in_changes_between_members_as_percent_of_their_mean_size": 6.6}}}, {"quantity": "shift of the named atom's line from the free molecule's, in eV", "methods_and_checks": ["Plane-wave PAW DFT in VASP 6.6.1, as the difference of total energies with and without a core hole, corrected on a surface for the hole's periodic images. Each functional takes the same structure, which r²SCAN+rVV10 in our DFT code relaxed, mostly from a learned potential's proposal. Each element's binding energies are tied to one measured line, so the functionals' agreement on their size shows little, and it's their changes between members that test them. The runs have a frozen core, and on our test molecules r²SCAN's 2p shifts of Al, Si, P and S were on average 6 to 7% larger than all-electron PySCF's, by up to 0.6 eV, and some metals' were off by as large a share or more. A small shift whose initial- and final-state parts nearly cancel can be off by a larger one. A member with unlike atoms of an element gives the sort that its note names. Unless the quantity names an element, that atom can be of another element from one member to the next, as the one that binds comes first. Outside metals each face has its own zero, its vacuum level, so a change of binding energy between faces includes that of their potentials, and spectra wouldn't show it as it stands. Members can differ in their site and coverage, and their own records have the known errors."], "members": [{"member": "SiMe2Cl2", "note": "2p3/2 of Si in C2H6ClSi, bonded to 2 C and Cl, and to Co of the surface; counted from free SiMe2Cl2's Si bonded to 2 C and 2 Cl; its sort is unchecked against measurements", "r²SCAN": -2.84, "RPBE": -2.86, "PBEsol": -2.75}, {"member": "SiMeCl3", "note": "2p3/2 of Si in CH3Cl2Si, bonded to C and 2 Cl, and to Co of the surface; counted from free SiMeCl3's Si bonded to C and 3 Cl; its sort is unchecked against measurements", "r²SCAN": -2.83, "RPBE": -2.87, "PBEsol": -2.76}, {"member": "SiCl4", "note": "2p3/2 of Si in Cl2Si, bonded to 2 Cl, and to Co of the surface; counted from free SiCl4's Si bonded to 4 Cl; its sort is unchecked against measurements", "r²SCAN": -3.76, "RPBE": -3.76, "PBEsol": -3.62}], "agreement": {"margin": 0.1, "all methods": {"on_each_member's_sign": {"agree": 3, "disagree": 0}, "on_each_pair's_order": {"agree": 2, "disagree": 0, "too_close_to_tell": 1}}, "RPBE against r²SCAN": {"on_each_member's_sign": {"agree": 3, "disagree": 0}, "on_each_pair's_order": {"agree": 2, "disagree": 0, "too_close_to_tell": 1}, "mean_difference": -0.02, "mean_absolute_difference_as_percent_of_the_mean_size": 0.6, "mean_absolute_difference_in_changes_between_members_as_percent_of_their_mean_size": 4.3}, "PBEsol against r²SCAN": {"on_each_member's_sign": {"agree": 3, "disagree": 0}, "on_each_pair's_order": {"agree": 2, "disagree": 0, "too_close_to_tell": 1}, "mean_difference": 0.1, "mean_absolute_difference_as_percent_of_the_mean_size": 3.2, "mean_absolute_difference_in_changes_between_members_as_percent_of_their_mean_size": 7.5}}}, {"quantity": "Cl 2p3/2 binding energy from the Fermi level, in eV", "methods_and_checks": ["Plane-wave PAW DFT in VASP 6.6.1, as the difference of total energies with and without a core hole, corrected on a surface for the hole's periodic images. Each functional takes the same structure, which r²SCAN+rVV10 in our DFT code relaxed, mostly from a learned potential's proposal. Each element's binding energies are tied to one measured line, so the functionals' agreement on their size shows little, and it's their changes between members that test them. The runs have a frozen core, and on our test molecules r²SCAN's 2p shifts of Al, Si, P and S were on average 6 to 7% larger than all-electron PySCF's, by up to 0.6 eV, and some metals' were off by as large a share or more. A small shift whose initial- and final-state parts nearly cancel can be off by a larger one. A member with unlike atoms of an element gives the sort that its note names. Unless the quantity names an element, that atom can be of another element from one member to the next, as the one that binds comes first. Outside metals each face has its own zero, its vacuum level, so a change of binding energy between faces includes that of their potentials, and spectra wouldn't show it as it stands. Members can differ in their site and coverage, and their own records have the known errors."], "members": [{"member": "SiMe2Cl2", "note": "2p3/2 of Cl, bonded to Si and Co of the surface; its sort is unchecked against measurements", "r²SCAN": 198.81, "RPBE": 198.84, "PBEsol": 198.9}, {"member": "SiMeCl3", "note": "2p3/2 of Cl, bonded to Si and Co of the surface; its sort is unchecked against measurements", "r²SCAN": 198.85, "RPBE": 198.88, "PBEsol": 198.94}, {"member": "SiCl4", "note": "2p3/2 of Cl, bonded to Si and Co of the surface; its sort is unchecked against measurements", "r²SCAN": 198.74, "RPBE": 198.77, "PBEsol": 198.83}], "agreement": {"margin": 0.1, "all methods": {"on_each_member's_sign": {"agree": 3, "disagree": 0}, "on_each_pair's_order": {"agree": 1, "disagree": 0, "too_close_to_tell": 2}}, "RPBE against r²SCAN": {"on_each_member's_sign": {"agree": 3, "disagree": 0}, "on_each_pair's_order": {"agree": 1, "disagree": 0, "too_close_to_tell": 2}, "mean_difference": 0.03, "mean_absolute_difference_as_percent_of_the_mean_size": 0.0, "mean_absolute_difference_in_changes_between_members_as_percent_of_their_mean_size": null}, "PBEsol against r²SCAN": {"on_each_member's_sign": {"agree": 3, "disagree": 0}, "on_each_pair's_order": {"agree": 1, "disagree": 0, "too_close_to_tell": 2}, "mean_difference": 0.09, "mean_absolute_difference_as_percent_of_the_mean_size": 0.0, "mean_absolute_difference_in_changes_between_members_as_percent_of_their_mean_size": null}}}, {"quantity": "C 1s binding energy from the Fermi level, in eV", "methods_and_checks": ["Plane-wave PAW DFT in VASP 6.6.1, as the difference of total energies with and without a core hole, corrected on a surface for the hole's periodic images. Each functional takes the same structure, which r²SCAN+rVV10 in our DFT code relaxed, mostly from a learned potential's proposal. Each element's binding energies are tied to one measured line, so the functionals' agreement on their size shows little, and it's their changes between members that test them. The runs have a frozen core, and on our test molecules r²SCAN's 2p shifts of Al, Si, P and S were on average 6 to 7% larger than all-electron PySCF's, by up to 0.6 eV, and some metals' were off by as large a share or more. A small shift whose initial- and final-state parts nearly cancel can be off by a larger one. A member with unlike atoms of an element gives the sort that its note names. Unless the quantity names an element, that atom can be of another element from one member to the next, as the one that binds comes first. Outside metals each face has its own zero, its vacuum level, so a change of binding energy between faces includes that of their potentials, and spectra wouldn't show it as it stands. Members can differ in their site and coverage, and their own records have the known errors."], "members": [{"member": "SiMe2Cl2", "note": "1s of C in C2H6ClSi, bonded to 3 H and Si; its sort is unchecked against measurements", "r²SCAN": 283.04, "RPBE": 283.16, "PBEsol": 283.19}, {"member": "SiMeCl3", "note": "1s of C in CH3Cl2Si, bonded to 3 H and Si; its sort is unchecked against measurements", "r²SCAN": 283.8, "RPBE": 283.88, "PBEsol": 283.9}], "agreement": {"margin": 0.1, "all methods": {"on_each_member's_sign": {"agree": 2, "disagree": 0}, "on_each_pair's_order": {"agree": 1, "disagree": 0}}, "RPBE against r²SCAN": {"on_each_member's_sign": {"agree": 2, "disagree": 0}, "on_each_pair's_order": {"agree": 1, "disagree": 0}, "mean_difference": 0.1, "mean_absolute_difference_as_percent_of_the_mean_size": 0.0, "mean_absolute_difference_in_changes_between_members_as_percent_of_their_mean_size": 5.3}, "PBEsol against r²SCAN": {"on_each_member's_sign": {"agree": 2, "disagree": 0}, "on_each_pair's_order": {"agree": 1, "disagree": 0}, "mean_difference": 0.125, "mean_absolute_difference_as_percent_of_the_mean_size": 0.0, "mean_absolute_difference_in_changes_between_members_as_percent_of_their_mean_size": 6.6}}}, {"quantity": "shift from the substrate's own line, of a surface atom that the species has changed, in eV", "methods_and_checks": ["Plane-wave PAW DFT in VASP 6.6.1, as the difference of total energies with and without a core hole, corrected on a surface for the hole's periodic images. Each functional takes the same structure, which r²SCAN+rVV10 in our DFT code relaxed, mostly from a learned potential's proposal. Each element's binding energies are tied to one measured line, so the functionals' agreement on their size shows little, and it's their changes between members that test them. The runs have a frozen core, and on our test molecules r²SCAN's 2p shifts of Al, Si, P and S were on average 6 to 7% larger than all-electron PySCF's, by up to 0.6 eV, and some metals' were off by as large a share or more. A small shift whose initial- and final-state parts nearly cancel can be off by a larger one. A member with unlike atoms of an element gives the sort that its note names. Unless the quantity names an element, that atom can be of another element from one member to the next, as the one that binds comes first. Outside metals each face has its own zero, its vacuum level, so a change of binding energy between faces includes that of their potentials, and spectra wouldn't show it as it stands. Members can differ in their site and coverage, and their own records have the known errors."], "members": [{"member": "SiMe2Cl2", "note": "2p3/2 of surface Co bonded to 7 Si, and to Cl of the species; its sort is unchecked against measurements", "r²SCAN": -0.27, "RPBE": -0.28, "PBEsol": -0.26}, {"member": "SiMeCl3", "note": "2p3/2 of surface Co bonded to 7 Si, and to Si of the species; its sort is unchecked against measurements", "r²SCAN": 0.28, "RPBE": 0.24, "PBEsol": 0.24}, {"member": "SiCl4", "note": "2p3/2 of surface Co bonded to 7 Si, and to Si of the species; its sort is unchecked against measurements", "r²SCAN": 0.44, "RPBE": 0.38, "PBEsol": 0.38}], "agreement": {"margin": 0.1, "all methods": {"on_each_member's_sign": {"agree": 3, "disagree": 0}, "on_each_pair's_order": {"agree": 3, "disagree": 0}}, "RPBE against r²SCAN": {"on_each_member's_sign": {"agree": 3, "disagree": 0}, "on_each_pair's_order": {"agree": 3, "disagree": 0}, "mean_difference": -0.0367, "mean_absolute_difference_as_percent_of_the_mean_size": 11.1, "mean_absolute_difference_in_changes_between_members_as_percent_of_their_mean_size": 7.0}, "PBEsol against r²SCAN": {"on_each_member's_sign": {"agree": 3, "disagree": 0}, "on_each_pair's_order": {"agree": 3, "disagree": 0}, "mean_difference": -0.03, "mean_absolute_difference_as_percent_of_the_mean_size": 11.1, "mean_absolute_difference_in_changes_between_members_as_percent_of_their_mean_size": 9.9}}}]}